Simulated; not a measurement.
{"formula": "PbCr3(BO3)4", "space_group": "R32", "property": "magnetocrystalline anisotropy and orbital moments", "method": {"name": "r²SCAN with spin–orbit coupling, by second variation with a local stand-in for r²SCAN's exchange–correlation kernel in the spins' response", "program": "dft", "known_error": "On 20 ferromagnetic metals in our tests, given their measured structures and orders, it had the measured easy direction for 15 and the anisotropy constant within a factor of two for 10, but another order can reverse its sign."}, "notes": ["The finest k-mesh has 1,728 points, with 115 empty bands and a smearing of 0.1 eV.", "An element's sites are numbered as they come in the structure.", "The remaining notes are on the crystal's structure and ground state.", "r²SCAN+U can choose the wrong magnetic order, or give one to a crystal that really has none."], "caution": "The crystal's structure or ground state is in some doubt; see the notes after the results.", "structure": {"cell": {"a": 9.535, "c": 7.509}, "sites": [["Pb", "3a", 0, 0, 0], ["Cr", "9d", 0.5563, 0, 0], ["B", "3b", 0, 0, 0.5], ["B", "9e", 0.4429, 0, 0.5], ["O", "9e", 0.5877, 0, 0.5], ["O", "9e", 0.8551, 0, 0.5], ["O", "18f", 0.0314, 0.2214, 0.1879]], "relaxed_in": "r²SCAN+U (U = 1 eV on Cr)", "starting_structure": "a calculated one from the Alexandria database"}, "values": {"anisotropy_constant_MJ_per_m3": null}, "ground_state": {"method": "r²SCAN+U", "program": "dft", "energy_above_hull_meV_per_atom": 40, "magnetic_order": "ferromagnetic"}, "notes_on_the_results": {"notes": ["None of the figures below is given as a value, since it is an oxide or a halide that comes out as a metal, which is often false and then spoils the anisotropy.", "Spin–orbit coupling is added to the collinear state by second variation. In r²SCAN the spin moments within atomic spheres are Pb −0.09, Cr 2.31, O3 −0.05 μB. This calculation leaves out the U, so its moments and gap differ from the ground state's. The net spin moment gives μ₀M = 0.47 T.", "The spins come out lying in the plane at right angles to c. Along c they cost 0.0205 meV per magnetic atom more, so K = −0.050 MJ/m³, to within about 0.004 from the k-points and their smearing.", "Orbital moments within atomic spheres, in second variation, with the spins along c and then along a, and positive where parallel to the atom's spin: Pb 0.003 and 0.003; Cr −0.029 and −0.030 μB.", "The remaining notes are on the crystal's structure and ground state.", "The crystal comes out as a metal with its U, which suits insulators: a U favours moments, and an order of charges or orbitals that would open a gap can be missed."]}, "run_times": {"this_property": ["r²SCAN single point with force-theorem magnetic anisotropy, 2 runs (20 atoms, 6×6×6 k-mesh, spin-polarised): 1.8 min and 4.8 min (12×12×12 k-mesh for the non-self-consistent bands) on 16 vCPUs (Intel Xeon).", "pymatgen, Ewald sums of magnetic dipoles: 1 s on 4 vCPUs (Intel Xeon).", "Together these used 1.8 vCPU-hours."]}}